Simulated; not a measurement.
{"formula": "Rb2VCl6", "space_group": "Immm", "property": "effective masses", "method": {"name": "r²SCAN+U+rVV10 without spin–orbit coupling or phonons, as the bare bands' conductivity masses, averaged over each edge's carriers at 300 K", "program": "The DFT code and BoltzTraP2 26.3.1"}, "notes": ["A carrier's mass is the harmonic mean over directions.", "The distance to the next band is the least at one k-point, among the states within 0.1 eV of the edge.", "A density-of-states mass is that of one band with both spins which would hold as many carriers.", "The moments are held in their order, which a real crystal may have lost at 300 K. Another order, even of nearly the same energy, can halve or double a heavy mass.", "These masses can depend strongly on the U, and with the same U two codes differed by a quarter in one of our tests. Real carriers in such a crystal may hop as small polarons, which are left out.", "Coordinates of k are in the reciprocal axes of the conventional cell.", "The remaining notes are on the crystal's structure and ground state.", "In our tests on five chlorides and bromides, the gap in r²SCAN with a U was up to 1.5 eV too narrow.", "r²SCAN+U+rVV10 can choose the wrong magnetic order, or give one to a crystal that really has none.", "A U can give moments to a compound with one d electron that really has none, as it does the metal SrVO₃, and VO₂, whose ions really pair.", "With a U, an order of the d orbitals can distort a crystal far more than it really does."], "caution": "Some of these results are doubtful; see the notes after them.", "structure": {"cell": {"a": 6.854, "b": 6.891, "c": 9.959}, "sites": [["Rb", "4i", 0, 0, 0.2503], ["V", "2b", 0, 0.5, 0.5], ["Cl", "4j", 0.5, 0, 0.2346], ["Cl", "8n", 0.2629, 0.238, 0]], "relaxed_in": "r²SCAN+U+rVV10 (U = 1 eV on V)", "starting_structure": "a guess, made by putting other elements into another crystal's structure, and relaxing or resizing it with learned potentials"}, "values": {"electron_mass_mₑ": 2.5, "electron_masses_by_direction_mₑ": {"along a": 1.4, "along b": 2.7, "along c": 10}, "electron_density_of_states_mass_mₑ": 1.8, "effective_density_of_conduction_states_at_300_K_per_cm3": 5.9e+19, "conduction_bottom_at": "zone-boundary point k = (0, 0, 1)", "distance_to_the_next_conduction_band_of_its_spin_eV": 0.04, "distance_to_the_conduction_bottom_of_the_other_spin_eV": 0.82, "hole_mass_mₑ": 3.7, "hole_masses_by_direction_mₑ": {"along c": 2.9, "along a": 3.6, "along b": 5.3}, "hole_density_of_states_mass_mₑ": 2.3, "effective_density_of_valence_states_at_300_K_per_cm3": 8.7e+19, "valence_top_at": "zone-boundary point k = (0, 0, 1)", "distance_to_the_next_valence_band_of_its_spin_eV": 0.3, "distance_to_the_valence_top_of_the_other_spin_eV": 0.37}, "ground_state": {"method": "r²SCAN+U+rVV10", "program": "dft", "energy_above_hull_meV_per_atom": 0, "magnetic_order": "ferromagnetic", "kind_of_order_is_decided_in_this_method": false}, "notes_on_the_results": {"notes": ["The gap of these bands, 0.93 eV, is well under HSE06's, 2.32, but HSE06 can overstate the gaps of such compounds, so either may be the nearer.", "The remaining notes are on the crystal's structure and ground state.", "The crystal's structure is within 0.1 Å of space group I4/mmm.", "The crystal's relaxation began in space group I4/mmm with 9 atoms in the primitive cell, and didn't keep that symmetry.", "The magnetic order is undecided, since the lowest states are too close to rank with confidence.", "The gap depends on the order: in r²SCAN+U+rVV10 and on the same k-points, another state, with opposed spins and no net moment, has a gap that is 0.26 eV wider."], "on_the_method": {"known_error": "We have no test on magnets or on bands as narrow as its holes', whose masses depend strongly on the functional and the U, and whose real carriers often hop as small polarons."}}, "run_times": {"this_property": ["r²SCAN+U+rVV10 single point with band energies, 5 runs (9 atoms, 192 k-points, spin-polarised): from 13 s (bands at 78 k-points) to 37 s (bands at 320 k-points) on 16 vCPUs (Intel Xeon), summing to 2.1 min.", "BoltzTraP2, band interpolation and Boltzmann transport (9 atoms, 9 bands, 406 irreducible k-points): 6 s on 4 vCPUs (AMD EPYC).", "Together these used 34 vCPU-minutes."]}}